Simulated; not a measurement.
{"formula": "PbCdO3", "space_group": "Pnma", "property": "spin–orbit splittings at the band edges", "method": {"name": "r²SCAN with spin–orbit coupling", "program": "dft", "known_error": "In our tests on 11 semiconductors with no atom heavier than tellurium, r²SCAN's split-off energies were typically 5% under the measured ones (in Carrier and Wei, arXiv:cond-mat/0403409), while its gaps are usually too narrow, and its spin splittings have had only one test against measurement (Sakano et al., arXiv:1205.3005)."}, "notes": ["The bands, and so the gap, were made self-consistent with spin–orbit coupling, with no atom moved.", "The crystal has an inversion, which with time reversal keeps every level twofold, so no band's spins are split.", "Coordinates of k are in the reciprocal axes of the conventional cell.", "The remaining notes are on the crystal's structure and ground state.", "The gap of an oxide of Zn, Cd, In or tetravalent Sn in r²SCAN is often half the real one."], "caution": "The crystal's structure or ground state is in some doubt; see the notes after the results.", "structure": {"cell": {"a": 5.763, "b": 8.224, "c": 5.644}, "sites": [["Pb", "4a", 0, 0, 0], ["Cd", "4c", 0.0494, 0.25, 0.4902], ["O", "4c", 0.4245, 0.25, 0.6274], ["O", "8d", 0.1881, 0.5698, 0.684]], "relaxed_in": "r²SCAN", "starting_structure": "a calculated one from the Materials Cloud three-dimensional crystals database, as copied in the data set Massive Atomic Diversity"}, "values": {"r²SCAN_gap_without_the_coupling_eV": 0.17, "r²SCAN_gap_with_the_coupling_eV": 0.18, "valence_top_at": "near k = (0, 0.08, 0)", "conduction_bottom_at": "Γ", "valence_spin_splitting_meV": 0, "valence_spin_splitting_coefficient_α_eV_Å": 0, "conduction_spin_splitting_meV": 0, "conduction_spin_splitting_coefficient_α_eV_Å": 0}, "ground_state": {"method": "r²SCAN", "program": "dft", "energy_above_hull_meV_per_atom": 26, "magnetic_order": "none"}, "notes_on_the_results": {"notes": ["Without the coupling, neither edge is a threefold level that lies clear of the other bands, so no split-off energy is given.", "The remaining notes are on the crystal's structure and ground state.", "The crystal lies 26 meV per atom above another structure of this formula, one built by analogy with a form of CdSnO₃, in space group R-3."]}, "run_times": {"this_property": ["r²SCAN+SOC single point with band energies (20 atoms, 72 k-points, with a search for the band edges over many further k-points): 27 s on 16 vCPUs (AMD EPYC)."]}}